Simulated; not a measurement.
{"formula": "SrHfN2", "space_group": "R-3m", "property": "point defect", "of": {"defect": "interstitial Hf"}, "method": {"name": "DD-RSH-CAM supercell at one k-point, with the atoms held where r²SCAN left them after a search in PBEsol, and corrected for its size", "program": "VASP 6.6.1, with our DFT code for the band gap and the permittivities, and pydefect 0.10.1 for the correction", "known_error": "This sort of defect wasn't checked systematically, but donors' levels deeper than 0.1 eV were 0.4 eV from measured ones on average, and anion vacancies' 0.2 eV."}, "notes": ["Charges from +4 to +2 were calculated, in a supercell of 64 atoms whose images lie 9.7 Å apart. There, at one mean-value k-point, away from Γ, VASP relaxed six defect structures with PBEsol, and then, with r²SCAN, the best at each charge that the defect held. A relaxation stops, often at its first step in the second functional, once it is predicted to gain under 4 meV more in the first or 8 meV in the second, and that gain is counted. One that runs out of steps may have up to 50 meV left. The size correction (after Kumagai and Oba) uses a static permittivity of 39 to 143 by axis.", "Only its likeliest places were calculated, so a lower one may have been missed. Only the nearest neighbours are listed, so longer bonds may be left out.", "A shallow level's depth isn't the hybrid's own, since the model takes its mass and permittivity from the study in r²SCAN.", "The remaining notes are on the crystal's structure and ground state.", "A real form can lie above another if it is made at high pressure or temperature. DFT can also misrank two forms, as r²SCAN puts rutile above anatase, and hcp Co above bcc."], "caution": "Some of these results are doubtful; see the notes after them.", "values": {"host_band_gap_eV": 1.27, "stable_charges": [4, 3, 2, 1, 0], "further_charges_may_be_stable": true, "transition_levels": [{"charges": "+4/+3", "above_valence_band_eV": 1.26, "below_conduction_band_eV": 0.02, "kind": "shallow donor"}, {"charges": "+3/+2", "above_valence_band_eV": 1.27, "below_conduction_band_eV": 0.0, "kind": "shallow donor"}, {"charges": "+2/+1", "above_valence_band_eV": 1.27, "below_conduction_band_eV": 0.0, "kind": "shallow donor"}, {"charges": "+1/0", "above_valence_band_eV": 1.27, "below_conduction_band_eV": 0.0, "kind": "shallow donor"}]}, "structure": {"cell": {"a": 3.341, "c": 17.712}, "sites": [["Sr", "3a", 0, 0, 0], ["Hf", "3b", 0, 0, 0.5], ["N", "6c", 0, 0, 0.2328]], "relaxed_in": "r²SCAN", "starting_structure": "a calculated one from the Materials Project"}, "ground_state": {"method": "r²SCAN", "program": "our DFT code", "energy_above_hull_meV_per_atom": 17, "magnetic_order": "none"}, "notes_on_the_results": {"notes": ["VASP then ran DD-RSH-CAM on two of the defect's structures and on the perfect cell, with the atoms held. Those are the states that were stable in r²SCAN or might become so, with any other spin that lay lowest in PBEsol but that neither of the two could hold, and the hybrid hasn't tested any other charge. The valence-band top is the perfect cell's highest level, moved by r²SCAN's step from its k-point to the true top, and the gap of 1.3 eV is DD-RSH-CAM's by our DFT code. These values leave out spin–orbit coupling, which narrows the ground state's gap by 0.04 eV. DD-RSH-CAM's share of exact exchange falls from 100% at short range to 12% at long range, which is the inverse of the crystal's electronic permittivity, and is half way between at 0.3 Å. Where a band edge is made of d levels whose shell isn't full, DD-RSH-CAM's gap can be far too wide: by 1 to 3 eV in the monoxides from MnO to NiO (Liu et al., 2020, J. Phys.: Condens. Matter 32, 015502). In our tests it is 0.7 eV too wide in TiO₂, whose shell is empty, and in LiCoO₂, whose cobalt has no moment, it is 6.5 eV where HSE06 gives 4.2.", "As the Fermi level rises through the gap, the defect's charge goes from +4 to +3, then +2, then +1, then 0. (+4/+3) is shallow: no deeper state of its electron was found, and a hydrogen-like model with a calculated band mass of 0.29 free-electron masses binds it by roughly 0.016 eV. (+3/+2) is shallow: no deeper state of its electron was found, and a hydrogen-like model with a calculated band mass of 0.29 free-electron masses binds it by under 0.01 eV. (+2/+1) is shallow: no supercell had that charge, and a hydrogen-like model with a calculated band mass of 0.29 free-electron masses binds it by under 0.01 eV. (+1/0) is shallow: no supercell had that charge, and a hydrogen-like model with a calculated band mass of 0.29 free-electron masses binds it by under 0.01 eV. No negative state was found to be stable in the gap.", "Counting from the valence-band top, the study from r²SCAN's energies, in HSE06's gap of 1.2 eV, has (+4/+3) shallow, about 0.016 eV from the conduction-band bottom by a hydrogen-like model; (+3/+2) shallow, under 0.01 eV from the conduction-band bottom by a hydrogen-like model; (+2/+1) shallow, under 0.01 eV from the conduction-band bottom by a hydrogen-like model; (+1/0) shallow, under 0.01 eV from the conduction-band bottom by a hydrogen-like model.", "At a charge of +4, it has 4 N at 1.97 to 2.01 Å.", "In DD-RSH-CAM some of the charge is in a band at a charge of +3, so that state is left out.", "Where Hf has a partly filled d or f shell, its levels are less sure, since its structures and spins come from semilocal functionals, and a hybrid too can misplace such a shell. No run was made at a charge of +1 and 0, so a deeper state there isn't ruled out. No run was made at a negative charge, since the search stops where PBEsol shows no level of the defect's own for more electrons, so such a state isn't ruled out.", "These further numbers aren't settled. A state at a charge of +3 isn't counted, since some of the charge is in a band. If it is counted, then by DD-RSH-CAM's own states, at +4 and +3, (+4/+3) lies 0.35 eV inside the conduction band. The energy of so spread an electron depends on the cell. At its one k-point, the perfect crystal's lowest empty level lies 0.81 eV above the conduction-band bottom, and the electron gains up to 0.22 eV by exchange with itself.", "The remaining notes are on the crystal's structure and ground state.", "The crystal lies 17 meV per atom above another structure of this formula, one from the Materials Project in space group P4/nmm.", "At its size, the gap in r²SCAN is typically 20 to 40% too narrow, by our tests, and can be under half the real one."]}, "run_times": {"this_property": ["Our DFT code, r²SCAN DFPT permittivity and Born charges with their ground state (4 atoms, 400 k-points, 1,350-point k-mesh for the density and further k-points of its own for the field's response): 62 s on 4 vCPUs (AMD EPYC).", "Our DFT code, RPA@r²SCAN dielectric matrix at one q-point with its ground state (4 atoms, 16 k-points, 512 empty bands, 150 eV screening cutoff): 5 s on 4 vCPUs (AMD EPYC).", "Our DFT code, DD-RSH-CAM single point (4 atoms, 256 k-points): 23 s on 16 vCPUs (AMD EPYC).", "Our DFT code, r²SCAN single point (4 atoms, 196 k-points): 7 s on 4 vCPUs (Intel Xeon).", "Our DFT code, HSE06 single point (4 atoms, 256 k-points): 21 s on 16 vCPUs (AMD EPYC).", "Our DFT code, r²SCAN single point with band energies (4 atoms, 432 k-points, bands at 4 k-points): 10 s on 4 vCPUs (Intel Xeon).", "Our DFT code, r²SCAN DFPT Γ-point phonons, permittivity and Born charges with their ground state (4 atoms, 400 k-points, 1,350-point k-mesh for the density and further k-points of its own for the field's response): 3.5 min on 4 vCPUs (AMD EPYC).", "pydefect, finite-size charge corrections, 9 runs: 2 to 3 s each on 4 vCPUs, summing to 22 s.", "Its runs, timed or not, include those on the perfect crystal, and the semilocal search for the defect's structures."]}}